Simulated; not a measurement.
{"formula": "PbInBr2Cl", "space_group": "Cmcm", "property": "relaxed structure and formation energy", "method": {"name": "r²SCAN+rVV10", "program": "dft"}, "notes": ["A learned potential took the relaxation's first steps, and DFT finished it. No distortion of lower symmetry was looked for, except any that an order of spins or orbitals brings, so the crystal may be unstable against one.", "The values with spin–orbit coupling rest on a further run, with no atom moved. All the others leave it out. In our tests on four compounds of Pb, formation energies lay 0.12 eV per atom below measured enthalpies on average without the coupling, and 0.03 below with it.", "The hull is built from a list of measured and predicted phases of these elements, in the same method. Most of those were relaxed by a learned potential and then loosely by DFT, which in a few left the potential's cell as it was.", "Without spin–orbit coupling, which lowers free atoms of Tl, Pb, Bi and Po, the cohesive energy is too high.", "The formation energy is relative to fcc Pb, fcc In, solid Br₂ and Cl₂ molecules.", "Our list of phases has no other structure of this formula, so none was compared.", "Without spin–orbit coupling, the gap in r²SCAN+rVV10 of a halide of Tl or Pb is typically about 10% too narrow.", "With spin–orbit coupling a gap in r²SCAN+rVV10 is usually too narrow, so it needn't be nearer the real one than the gap without."], "structure": {"cell": {"a": 4.394, "b": 13.906, "c": 10.608}, "sites": [["Pb", "4a", 0, 0, 0], ["In", "4c", 0, 0.2621, 0.25], ["Br", "8f", 0, 0.3567, 0.5573], ["Cl", "4c", 0, 0.9203, 0.25]], "relaxed_in": "r²SCAN+rVV10", "before_relaxation": {"source": "a calculated one from the Alexandria database", "space_group": "Cmcm", "cell": {"a": 4.439, "b": 14.461, "c": 10.745}, "sites": [["Pb", "4a", 0, 0, 0], ["In", "4c", 0, 0.2657, 0.25], ["Br", "8f", 0, 0.36, 0.5569], ["Cl", "4c", 0, 0.9209, 0.25]]}}, "values": {"formation_energy_eV_per_atom": -1.024, "energy_above_hull_meV_per_atom": 39, "cohesive_energy_eV_per_atom": 3.03, "band_gap_eV": 2.38, "gap_is_direct": false, "least_direct_gap_eV": 2.39, "density_g_per_cm3": 5.3, "volume_Å3_per_atom": 32.41, "magnetic_order": "none", "formation_energy_with_spin_orbit_eV_per_atom": -0.962, "band_gap_with_spin_orbit_eV": 1.91, "least_direct_gap_with_spin_orbit_eV": 1.91, "dimensions_of_bonding": 3, "is_polar": false, "nearest_neighbours_Å": {"Pb–Cl": 2.87, "Pb–Br": 3.03, "In–Cl": 3.11}, "neighbours": {"Pb": "2 Cl at 2.87 Å and 4 Br at 3.03 Å [PbCl₂Br₄ octahedron, angles 86 to 94°]", "In": "2 Cl at 3.11 Å (90° apart) and 6 Br (4 at 3.43 and 2 at 3.52 Å)", "Br": "2 Pb at 3.03 Å (93° apart) and 3 In (2 at 3.43 and 1 at 3.52 Å)", "Cl": "2 Pb at 2.87 Å and 2 In at 3.11 Å"}, "lowest_mixture_of_other_formulas": [{"formula": "PbBrCl", "space_group": "Pnma", "share_of_atoms": 0.6, "formation_energy_eV_per_atom": -1.278, "structure_is_from": "the Materials Project"}, {"formula": "InBr", "space_group": "Cmcm", "share_of_atoms": 0.4, "formation_energy_eV_per_atom": -0.741, "structure_is_from": "the Materials Project"}], "energy_above_that_mixture_meV_per_atom": 39}, "notes_on_the_results": {"notes": ["Through its 4 Br and 2 Cl, Pb shares edges with 2 Pb and 6 In, and corners with 2 Pb (Pb–Cl–Pb 135°) and 4 In. Through its 6 Br and 2 Cl, In shares faces with 2 In, edges with 6 Pb and 4 In, and corners with 4 Pb.", "No moments survive from a start with parallel spins.", "The band gap is indirect, from the zone-boundary point k = (0, 1, 0) to a point near k = (0, 1, 0.25). At their nearest, the two edges' k-points lie 0.15 Å⁻¹ apart. The least direct gap lies at the zone-boundary point k = (0, 1, 0). Here k is in the reciprocal axes of the conventional cell."], "on_the_method": {"known_error": "On compounds with a large volume per atom in our tests, it missed measured formation enthalpies by 0.06 eV per atom and volumes by 1.7% on average. Its competing phases and elements may have used any of our builds. Put on one zero, their energies agreed within 0.13 meV per atom in nine of ten, but about one magnetic run in fifty ended in another state."}}, "run_times": {"relaxation_and_ground_state": ["The learned potential PET-MAD, first guess at the structure, which DFT may not use (10 atoms): 11 s on 4 vCPUs (AMD EPYC).", "r²SCAN+rVV10 single point, 2 runs (10 atoms): 9 s (24 k-points) and 15 s (45 k-points, spin-polarised) on 4 vCPUs (Intel Xeon).", "r²SCAN+rVV10 relaxation, 2 runs (10 atoms): 7 s (144 k-points, 2 steps) and 13 s (45 k-points, 8 steps) on 16 vCPUs (AMD EPYC).", "r²SCAN+rVV10 single point with band energies (10 atoms, 48 k-points, bands at 52 k-points): 6 s on 16 vCPUs (AMD EPYC).", "r²SCAN+rVV10 single point with band energies, 3 runs (10 atoms, 48 k-points): from 9 s (bands at 7 k-points) to 14 s (bands at 16 k-points) on 4 vCPUs (Intel Xeon), summing to 35 s.", "r²SCAN+rVV10+SOC single point with band energies, 2 runs (10 atoms, 24 k-points): 8 s (bands at 11 k-points) and 9 s (with a search for the band edges over many further k-points) on 16 vCPUs (AMD EPYC).", "Together these used 16 vCPU-minutes."]}}